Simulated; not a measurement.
{"formula": "PrCr2Si2C", "space_group": "P4/mmm", "property": "shifts of the vibrations at Γ with pressure", "method": {"name": "harmonic modes at Γ, from force constants by displacements in r²SCAN, in cells with 2% less and more volume, with the shape and atoms relaxed, in the same magnetic order", "program": "Our DFT code, with our own scripts for the modes and their slopes", "known_error": "In our only test on a metal, Sb, the slope was nearly twice the measured one, while in 14 insulators without moments, half of 62 measured slopes, all under 10 cm⁻¹ per GPa, were met within 0.4."}, "notes": ["A Grüneisen parameter is −d ln ν/d ln V, and a slope is that times the frequency over the bulk modulus, both at zero pressure and 0 K.", "In our tests, two codes' Grüneisen parameters differed by up to 0.15 for lines above 170 cm⁻¹, and mostly by up to 0.4 for those from 90 to 150, and none under 90 was compared. For a line near 90 cm⁻¹ that pressure softens fast, they were −5.9 and −4.4.", "In our tests on 20 non-magnetic metals in r²SCAN, 1.5 times the k-points along each axis changed the highest line's Grüneisen parameter by 3% or less in 18, and by 10 and 14% in the other two.", "The k-points can move a metal's low modes far: in our tests a denser mesh raised one by half in one metal, and made a large imaginary one real in another.", "Our tests of these vibrations against measurement had no crystal with a partly filled 4f shell in the core.", "The remaining notes are on the crystal's structure and ground state.", "Pr is calculated as trivalent, with its 4f electrons held in the core, so their moment and levels are left out. Its PAW file is pslibrary's, regenerated with an added f projector that was set by agreement with VASP.", "r²SCAN puts the magnetic metals Cr, Fe and Co too low in energy beside many of their compounds, so one that has been made can seem unstable, most of all where that element is among its competing phases.", "r²SCAN can give a metal moments that are too large, or that the real one lacks, and can choose the wrong order."], "caution": "Some of these results are doubtful; see the notes after them.", "values": {"highest_mode_slope_cm-1_per_GPa": 6.0, "highest_mode_gruneisen_parameter": 1.5, "least_gruneisen_parameter_of_modes_from_50_cm-1": 0.66, "modes": [{"frequency_cm-1": 149, "symmetry": "Eu", "allowed_in": "infrared", "gruneisen_parameter": 1.8, "slope_cm-1_per_GPa": 1.9, "kinetic_energy_and_motion": "Pr 51%, Cr 43%"}, {"frequency_cm-1": 175, "symmetry": "A2u", "allowed_in": "infrared", "gruneisen_parameter": 2.22, "slope_cm-1_per_GPa": 2.7, "kinetic_energy_and_motion": "Pr 54%, Cr 23%, Si 22%"}, {"frequency_cm-1": 248, "symmetry": "B2u", "allowed_in": "neither Raman nor infrared", "gruneisen_parameter": 1.28, "slope_cm-1_per_GPa": 2.2, "kinetic_energy_and_motion": "Cr 100%"}, {"frequency_cm-1": 277, "symmetry": "Eu", "allowed_in": "infrared", "gruneisen_parameter": 1.04, "slope_cm-1_per_GPa": 2.0, "kinetic_energy_and_motion": "Cr 52%, Si 44%"}, {"frequency_cm-1": 293, "symmetry": "Eg", "allowed_in": "Raman", "gruneisen_parameter": 1.48, "slope_cm-1_per_GPa": 3.0, "kinetic_energy_and_motion": "Si 100%"}, {"frequency_cm-1": 297, "symmetry": "A2u", "allowed_in": "infrared", "gruneisen_parameter": 2.09, "slope_cm-1_per_GPa": 4.3, "kinetic_energy_and_motion": "Si 59%, Cr 39%"}, {"frequency_cm-1": 318, "symmetry": "A1g", "allowed_in": "Raman", "gruneisen_parameter": 1.22, "slope_cm-1_per_GPa": 2.7, "kinetic_energy_and_motion": "Si 100%"}, {"frequency_cm-1": 326, "symmetry": "Eu", "allowed_in": "infrared", "gruneisen_parameter": 1.88, "slope_cm-1_per_GPa": 4.3, "kinetic_energy_and_motion": "Cr 62%, Si 35%"}, {"frequency_cm-1": 430, "symmetry": "A2u", "allowed_in": "infrared", "gruneisen_parameter": 0.66, "slope_cm-1_per_GPa": 2.0, "kinetic_energy_and_motion": "C 94%"}, {"frequency_cm-1": 570, "symmetry": "Eu", "allowed_in": "infrared", "gruneisen_parameter": 1.5, "slope_cm-1_per_GPa": 6.0, "kinetic_energy_and_motion": "C 90%; stretches Cr–C"}], "bulk_modulus_GPa": 143, "percent_change_of_axes_for_1_percent_of_volume": {"a": 0.27, "c": 0.45}}, "structure": {"cell": {"a": 3.997, "c": 5.521}, "sites": [["Pr", "1a", 0, 0, 0], ["Cr", "2e", 0, 0.5, 0.5], ["Si", "2h", 0.5, 0.5, 0.2259], ["C", "1b", 0, 0, 0.5]], "relaxed_in": "r²SCAN", "starting_structure": "a calculated one from the Materials Project"}, "ground_state": {"method": "r²SCAN", "program": "our DFT code", "energy_above_hull_meV_per_atom": 34, "magnetic_order_without_4f_moments": "antiferromagnetic"}, "notes_on_the_results": {"notes": ["If it's really a metal, free electrons largely hide the infrared lines.", "A separate calculation of its harmonic spectrum, by frozen waves, found no imaginary mode at its own wavevectors."]}, "run_times": {"this_property": ["Our DFT code, r²SCAN relaxation in a fixed cell, 5 runs (12 atoms, 486 k-points, spin-polarised): from 15 s (1 step) to 22 s (2 steps) on 16 vCPUs (AMD EPYC), summing to 91 s.", "Our DFT code, r²SCAN finite-difference Γ-point phonons with their ground state, 3 runs (12 atoms, 486 k-points, spin-polarised): 7.5 to 9.8 min each on 16 vCPUs (Intel Xeon), summing to 25 min.", "Together these used 7.1 vCPU-hours."]}}